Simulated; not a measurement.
{"formula": "AmBr2F", "space_group": "Cm", "property": "magnetic ground state among collinear orders", "method": {"name": "r²SCAN+rVV10", "program": "dft", "known_error": "On compounds of Ce, Yb and the actinides in our tests, it told rightly whether a magnet has a net moment or is an antiferromagnet in 29 of 41, and gave moments to 30 of 43 that have no magnetic order."}, "notes": ["The moments are spins alone, and a site's is that within a sphere whose radius is about 0.4 of its atom's shortest bond.", "The values with spin–orbit coupling rest on a further run, with no atom moved and the spins started along c. All the others leave it out.", "Nearly all the compounds of Am from which the hull is built are copies of like elements' compounds, so a missing competing phase is likelier than usual.", "A partly filled 5f shell has several states in r²SCAN, and a calculation can end in one that is up to 0.1 eV per atom above the lowest, with another gap and another ranking of the magnetic orders. In our tests against measurement, r²SCAN bound trivalent americium too weakly, by about 0.8 eV for each Am atom, and tetravalent by 0.4. So it can make americium divalent where it really isn't.", "The moments on americium are the spins alone, without the orbital moment. In trivalent americium, the usual kind, the orbital moment cancels the spin, so americium may really have no moment.", "r²SCAN puts the filled 5f levels of americium too high and the empty ones too low, so the real gap may be much wider than r²SCAN's, as it was by 1.5 to 2 eV in our tests of three dioxides.", "With spin–orbit coupling a gap in r²SCAN+rVV10 is usually too narrow, so it needn't be nearer the real one than the gap without."], "caution": "Some of these results are doubtful; see the notes after them.", "structure": {"cell": {"a": 7.143, "b": 4.074, "c": 7.334, "beta": 108.74}, "sites": [["Am", "2a", 0, 0, 0], ["Br", "2a", 0.2398, 0, 0.7216], ["Br", "2a", 0.4235, 0, 0.2785], ["F", "2a", 0.6642, 0, 0.9999]], "relaxed_in": "r²SCAN+rVV10", "starting_structure": "a guess, made by putting other elements into another crystal's structure, with its cell estimated from like compounds, by learned potentials and a fit to DFT's volumes"}, "values": {"magnetic_order": "antiferromagnetic", "kind_of_order_is_decided_in_this_method": true, "net_moment_μB_per_formula_unit": 0.0, "site_moments_μB": {"Am": [5.47, -5.47]}, "with_spin_orbit": {"sizes_of_spin_moments_μB": {"Am": 5.27}}, "without_it_on_the_same_k_points": {"sizes_of_spin_moments_μB": {"Am": 5.47}}}, "ground_state": {"method": "r²SCAN+rVV10", "program": "dft", "energy_above_hull_meV_per_atom": 0}, "notes_on_the_results": {"notes": ["By their coarse meshes of k-points, the list's energies can be several meV off.", "The crystal's structure is within 0.1 Å of space group R3m.", "Spins are parallel out to 4.07 Å, and opposed in all of the Am–Am pairs at 4.11 Å.", "This is the lowest state found from 15 collinear starts. The list's distances and energies, per Am, are from rougher runs with fewer k-points, on the structure relaxed from parallel spins. With the two compared states relaxed and with the full k-points, this state lies 3.5 meV per Am below parallel spins. The order that is lowest in the list has no final run to set against this one, so the pattern of the opposed spins is in doubt. The list leaves out further states, from −0.3 up."]}}